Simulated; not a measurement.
{"series": "Ions by the loss of Cl from MEt3Cl, in the gas", "what_changes": "the central atom, M", "about": "These values are gathered from the members' own records, and the series may have further members that aren't given here. A pair of members is compared in the methods that have both. The methods disagree on it if two put it in opposite orders, each by more than any stated margin, and it's otherwise too close to tell if one is within that margin. Signs are counted likewise. A percentage is null where the mean size is within the margin. Agreement between methods doesn't show that they're right.", "quantities": [{"quantity": "the threshold at 0 K of dissociative attachment, with the electron on what is lost, in eV", "methods_and_checks": ["A threshold is the least energy that an electron has to bring for the parts at rest, with no barrier or resonance calculated, and a negative one means that the step gives out energy. Single points in PySCF, in a triple-zeta basis with diffuse functions (quadruple zeta for CCSD(T)), on ωB97X-D3(BJ) structures, with a shared spin–orbit shift and, unless the value is vertical, zero-point energy. A member may never have been made. Each ion has the lowest form that any start reached. Other isomers weren't searched for, and may lie lower. Thresholds of attachment aren't checked against measurements."], "members": [{"member": "e⁻ + SiEt3Cl → SiEt3 + Cl⁻", "ωB97M-V": 1.6, "PBE0-D3(BJ)": 1.46, "r²SCAN-D4": 1.4, "B2GP-PLYP-D3(BJ)": 1.52, "CCSD(T)": 1.54}, {"member": "e⁻ + GeEt3Cl → GeEt3 + Cl⁻", "ωB97M-V": 0.96, "PBE0-D3(BJ)": 0.96, "r²SCAN-D4": 0.89, "B2GP-PLYP-D3(BJ)": 1.0}, {"member": "e⁻ + SnEt3Cl → SnEt3 + Cl⁻", "ωB97M-V": 0.72, "PBE0-D3(BJ)": 0.73, "r²SCAN-D4": 0.65, "B2GP-PLYP-D3(BJ)": 0.76}], "agreement": {"margin": 0.05, "all methods": {"on_each_member's_sign": {"agree": 3, "disagree": 0}, "on_each_pair's_order": {"agree": 3, "disagree": 0}}, "PBE0-D3(BJ) against ωB97M-V": {"on_each_member's_sign": {"agree": 3, "disagree": 0}, "on_each_pair's_order": {"agree": 3, "disagree": 0}, "mean_difference": -0.0433, "mean_absolute_difference_as_percent_of_the_mean_size": 4.6, "mean_absolute_difference_in_changes_between_members_as_percent_of_their_mean_size": 17.0}, "r²SCAN-D4 against ωB97M-V": {"on_each_member's_sign": {"agree": 3, "disagree": 0}, "on_each_pair's_order": {"agree": 3, "disagree": 0}, "mean_difference": -0.113, "mean_absolute_difference_as_percent_of_the_mean_size": 10.4, "mean_absolute_difference_in_changes_between_members_as_percent_of_their_mean_size": 14.8}, "B2GP-PLYP-D3(BJ) against ωB97M-V": {"on_each_member's_sign": {"agree": 3, "disagree": 0}, "on_each_pair's_order": {"agree": 3, "disagree": 0}, "mean_difference": 0.0, "mean_absolute_difference_as_percent_of_the_mean_size": 4.9, "mean_absolute_difference_in_changes_between_members_as_percent_of_their_mean_size": 13.6}}}, {"quantity": "the threshold at 0 K of dissociative ionisation, in eV", "methods_and_checks": ["A threshold is the least energy that an electron has to bring for the parts at rest, with no barrier or resonance calculated, and a negative one means that the step gives out energy. Single points in PySCF, in a triple-zeta basis with diffuse functions (quadruple zeta for CCSD(T)), on ωB97X-D3(BJ) structures, with a shared spin–orbit shift and, unless the value is vertical, zero-point energy. A member may never have been made. Each ion has the lowest form that any start reached. Other isomers weren't searched for, and may lie lower. The check that follows covers only the members that are marked as within it. On 16 measured thresholds of dissociative ionisation (of halomethanes, three hydrides and three carbonyls), ωB97M-V is off by a mean of 0.25 eV (2.1%), which passes the limit of 3% that was set beforehand, as do its trends."], "members": [{"member": "e⁻ + SiEt3Cl → SiEt3⁺ + Cl + 2 e⁻", "ωB97M-V": 11.03, "PBE0-D3(BJ)": 10.98, "r²SCAN-D4": 11.04, "B2GP-PLYP-D3(BJ)": 10.98, "CCSD(T)": 11.11}, {"member": "e⁻ + GeEt3Cl → GeEt3⁺ + Cl + 2 e⁻", "ωB97M-V": 10.56, "PBE0-D3(BJ)": 10.51, "r²SCAN-D4": 10.59, "B2GP-PLYP-D3(BJ)": 10.54}, {"member": "e⁻ + SnEt3Cl → SnEt3⁺ + Cl + 2 e⁻", "ωB97M-V": 10.42, "PBE0-D3(BJ)": 10.33, "r²SCAN-D4": 10.41, "B2GP-PLYP-D3(BJ)": 10.35}], "agreement": {"margin": 0.05, "all methods": {"on_each_member's_sign": {"agree": 3, "disagree": 0}, "on_each_pair's_order": {"agree": 3, "disagree": 0}}, "PBE0-D3(BJ) against ωB97M-V": {"on_each_member's_sign": {"agree": 3, "disagree": 0}, "on_each_pair's_order": {"agree": 3, "disagree": 0}, "mean_difference": -0.0633, "mean_absolute_difference_as_percent_of_the_mean_size": 0.6, "mean_absolute_difference_in_changes_between_members_as_percent_of_their_mean_size": 6.6}, "r²SCAN-D4 against ωB97M-V": {"on_each_member's_sign": {"agree": 3, "disagree": 0}, "on_each_pair's_order": {"agree": 3, "disagree": 0}, "mean_difference": 0.01, "mean_absolute_difference_as_percent_of_the_mean_size": 0.2, "mean_absolute_difference_in_changes_between_members_as_percent_of_their_mean_size": 6.6}, "B2GP-PLYP-D3(BJ) against ωB97M-V": {"on_each_member's_sign": {"agree": 3, "disagree": 0}, "on_each_pair's_order": {"agree": 3, "disagree": 0}, "mean_difference": -0.0467, "mean_absolute_difference_as_percent_of_the_mean_size": 0.4, "mean_absolute_difference_in_changes_between_members_as_percent_of_their_mean_size": 8.2}}}, {"quantity": "the threshold at 0 K of dissociative attachment, with the electron on what remains, in eV", "methods_and_checks": ["A threshold is the least energy that an electron has to bring for the parts at rest, with no barrier or resonance calculated, and a negative one means that the step gives out energy. Single points in PySCF, in a triple-zeta basis with diffuse functions (quadruple zeta for CCSD(T)), on ωB97X-D3(BJ) structures, with a shared spin–orbit shift and, unless the value is vertical, zero-point energy. A member may never have been made. Each ion has the lowest form that any start reached. Other isomers weren't searched for, and may lie lower. Thresholds of attachment aren't checked against measurements."], "members": [{"member": "e⁻ + SiEt3Cl → SiEt3⁻ + Cl", "ωB97M-V": 4.13, "PBE0-D3(BJ)": 4.12, "r²SCAN-D4": 4.13, "B2GP-PLYP-D3(BJ)": 4.12, "CCSD(T)": 4.01}, {"member": "e⁻ + GeEt3Cl → GeEt3⁻ + Cl", "ωB97M-V": 3.23, "PBE0-D3(BJ)": 3.29, "r²SCAN-D4": 3.23, "B2GP-PLYP-D3(BJ)": 3.26}, {"member": "e⁻ + SnEt3Cl → SnEt3⁻ + Cl", "ωB97M-V": 2.69, "PBE0-D3(BJ)": 2.74, "r²SCAN-D4": 2.67, "B2GP-PLYP-D3(BJ)": 2.67}], "agreement": {"margin": 0.05, "all methods": {"on_each_member's_sign": {"agree": 3, "disagree": 0}, "on_each_pair's_order": {"agree": 3, "disagree": 0}}, "PBE0-D3(BJ) against ωB97M-V": {"on_each_member's_sign": {"agree": 3, "disagree": 0}, "on_each_pair's_order": {"agree": 3, "disagree": 0}, "mean_difference": 0.0333, "mean_absolute_difference_as_percent_of_the_mean_size": 1.2, "mean_absolute_difference_in_changes_between_members_as_percent_of_their_mean_size": 4.9}, "r²SCAN-D4 against ωB97M-V": {"on_each_member's_sign": {"agree": 3, "disagree": 0}, "on_each_pair's_order": {"agree": 3, "disagree": 0}, "mean_difference": -0.00667, "mean_absolute_difference_as_percent_of_the_mean_size": 0.2, "mean_absolute_difference_in_changes_between_members_as_percent_of_their_mean_size": 1.4}, "B2GP-PLYP-D3(BJ) against ωB97M-V": {"on_each_member's_sign": {"agree": 3, "disagree": 0}, "on_each_pair's_order": {"agree": 3, "disagree": 0}, "mean_difference": 0.0, "mean_absolute_difference_as_percent_of_the_mean_size": 0.6, "mean_absolute_difference_in_changes_between_members_as_percent_of_their_mean_size": 3.5}}}]}